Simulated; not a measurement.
{"formula": "Rb3SbS3", "space_group": "P2_13", "property": "phonon spectrum", "method": {"name": "harmonic phonons by finite displacements in r²SCAN+rVV10", "program": "The DFT code for the forces and phonopy 4.13 for the interpolation, with our own scripts for the force constants and sums", "known_error": "In our tests of r²SCAN on insulators without moments, the highest optical frequency at Γ, without any longitudinal shift, was typically 1.3% from the measured one (91 crystals) and the entropy at 298 K 1.2% (62), with nine in ten within about 6 and 4%, but one soft polar mode was 30% too low."}, "notes": ["The force constants are from frozen waves at 4 distinct wavevectors, on a superlattice that is at least 19 Å across.", "The LO–TO splitting is from Born charges and ε∞ found by perturbation theory with r²SCAN.", "The optical frequencies at Γ are without the shift of the longitudinal modes.", "The sums over the modes are given whether or not the crystal survives to each temperature, and leave out anharmonicity and thermal expansion.", "An instability between the calculated wavevectors could be missed, as could a weak one to a uniform strain.", "The Debye temperature is that of a Debye spectrum with the same mean frequency, and can lie far from the usual one, which rests on the sound waves.", "The dispersion's lines are in the reciprocal axes of the conventional cell, and run from Γ up to the wave that doubles the primitive cell. A point with * is interpolated, which is least sure for the lowest branches, and can make a real mode imaginary. At ζ = 0 the longitudinal modes have their shift for that direction.", "The values leave out spin–orbit coupling.", "The remaining notes are on the crystal's structure and ground state.", "The gap in r²SCAN+rVV10 is typically 20 to 30% too narrow, by our tests."], "structure": {"cell": {"a": 9.769}, "sites": [["Rb", "4a", 0.0601, 0.0601, 0.0601], ["Rb", "4a", 0.5656, 0.5656, 0.5656], ["Rb", "4a", 0.8216, 0.8216, 0.8216], ["Sb", "4a", 0.2789, 0.2789, 0.2789], ["S", "12b", 0.0406, 0.2553, 0.3483]], "relaxed_in": "r²SCAN+rVV10", "starting_structure": "a calculated one from the Materials Project"}, "values": {"has_imaginary_modes": false, "highest_frequency_cm-1": 343, "optical_frequencies_at_gamma_cm-1": [37, 37, 41, 43, 43, 43, 46, 46, 46, 51, 51, 51, 51, 51, 53, 53, 53, 56, 56, 59, 59, 59, 60, 60, 64, 64, 64, 71, 71, 71, 78, 78, 78, 85, 85, 85, 95, 95, 95, 97, 97, 106, 109, 109, 109, 128, 128, 132, 132, 132, 133, 133, 133, 142, 142, 142, 149, 190, 190, 191, 191, 191, 197, 197, 197, 199, 202, 202, 202, 298, 298, 304, 304, 304, 307, 307, 307, 334, 342, 342, 342], "highest_longitudinal_frequency_at_gamma_cm-1": 343, "frequencies_at_zone_boundary_cm-1": {"X": [24, 24, 25, 25, 41, 41, 42, 42, 44, 44, 47, 47, 50, 50, 52, 52, 54, 54, 55, 55, 56, 56, 58, 58, 61, 61, 64, 64, 65, 65, 71, 71, 74, 74, 78, 78, 87, 87, 87, 87, 92, 92, 96, 96, 103, 103, 113, 113, 126, 126, 130, 130, 134, 134, 136, 136, 142, 142, 146, 146, 191, 191, 191, 191, 194, 194, 198, 198, 202, 202, 205, 205, 298, 298, 302, 302, 305, 305, 318, 318, 340, 340, 343, 343], "M": [28, 28, 34, 34, 37, 37, 42, 42, 45, 45, 48, 48, 50, 50, 52, 52, 53, 53, 55, 55, 57, 57, 59, 59, 63, 63, 64, 64, 69, 69, 69, 69, 75, 75, 77, 77, 85, 85, 89, 89, 89, 89, 93, 93, 103, 103, 112, 112, 128, 128, 128, 128, 133, 133, 136, 136, 142, 142, 145, 145, 191, 191, 192, 192, 194, 194, 198, 198, 204, 204, 205, 205, 298, 298, 298, 298, 310, 310, 315, 315, 341, 341, 343, 343], "R": [35, 35, 35, 35, 40, 40, 40, 40, 47, 47, 47, 47, 48, 48, 48, 48, 54, 54, 54, 54, 62, 62, 62, 62, 64, 64, 64, 64, 66, 66, 66, 66, 81, 81, 81, 81, 86, 86, 86, 86, 88, 88, 88, 88, 108, 108, 108, 108, 130, 130, 130, 130, 132, 132, 132, 132, 144, 144, 144, 144, 191, 191, 191, 191, 196, 196, 196, 196, 205, 205, 205, 205, 296, 296, 296, 296, 312, 312, 312, 312, 343, 343, 343, 343]}, "dispersion_cm-1": {"(ζ, 0, 0)": {"ζ = 0": [0, 0, 0, 37, 37, 41, 43, 43, 44, 46, 46, 47, 51, 51, 51, 51, 52, 53, 53, 53, 56, 56, 59, 59, 60, 60, 62, 64, 64, 64, 71, 71, 74, 78, 78, 78, 85, 85, 88, 95, 95, 95, 97, 97, 106, 109, 109, 111, 128, 128, 132, 132, 133, 133, 133, 138, 142, 142, 142, 149, 190, 190, 191, 191, 196, 197, 197, 197, 199, 202, 202, 208, 298, 298, 304, 304, 307, 307, 307, 329, 334, 342, 342, 343], "ζ = 1/4*": [13, 13, 24, 34, 35, 39, 43, 43, 44, 45, 47, 48, 50, 50, 52, 52, 53, 54, 54, 55, 55, 56, 58, 59, 59, 61, 63, 65, 65, 67, 70, 72, 74, 74, 78, 80, 84, 86, 87, 92, 92, 95, 96, 97, 104, 104, 112, 112, 127, 129, 129, 131, 133, 133, 135, 138, 141, 142, 144, 148, 190, 191, 191, 191, 195, 195, 197, 198, 201, 202, 203, 207, 298, 299, 300, 305, 306, 306, 312, 325, 337, 341, 342, 343], "ζ = 1/2": [24, 24, 25, 25, 41, 41, 42, 42, 44, 44, 47, 47, 50, 50, 52, 52, 54, 54, 55, 55, 56, 56, 58, 58, 61, 61, 64, 64, 65, 65, 71, 71, 74, 74, 78, 78, 87, 87, 87, 87, 92, 92, 96, 96, 103, 103, 113, 113, 126, 126, 130, 130, 134, 134, 136, 136, 142, 142, 146, 146, 191, 191, 191, 191, 194, 194, 198, 198, 202, 202, 205, 205, 298, 298, 302, 302, 305, 305, 318, 318, 340, 340, 343, 343]}, "(ζ, ζ, 0)": {"ζ = 0": [0, 0, 0, 37, 37, 41, 43, 43, 44, 46, 46, 47, 51, 51, 51, 51, 52, 53, 53, 53, 56, 56, 59, 59, 60, 60, 62, 64, 64, 64, 71, 71, 74, 78, 78, 78, 85, 85, 88, 95, 95, 95, 97, 97, 106, 109, 109, 111, 128, 128, 132, 132, 133, 133, 133, 138, 142, 142, 142, 149, 190, 190, 191, 191, 196, 197, 197, 197, 199, 202, 202, 208, 298, 298, 304, 304, 307, 307, 307, 329, 334, 342, 342, 343], "ζ = 1/4*": [18, 18, 32, 33, 35, 38, 41, 44, 44, 45, 47, 49, 49, 51, 52, 52, 53, 54, 54, 55, 56, 56, 57, 59, 60, 63, 64, 64, 66, 66, 70, 71, 73, 75, 79, 80, 84, 85, 87, 90, 93, 93, 95, 95, 103, 104, 112, 113, 127, 128, 129, 131, 132, 134, 135, 137, 141, 142, 144, 148, 191, 191, 191, 191, 194, 195, 198, 198, 202, 203, 204, 207, 298, 299, 300, 302, 307, 309, 312, 322, 339, 341, 343, 343], "ζ = 1/2": [28, 28, 34, 34, 37, 37, 42, 42, 45, 45, 48, 48, 50, 50, 52, 52, 53, 53, 55, 55, 57, 57, 59, 59, 63, 63, 64, 64, 69, 69, 69, 69, 75, 75, 77, 77, 85, 85, 89, 89, 89, 89, 93, 93, 103, 103, 112, 112, 128, 128, 128, 128, 133, 133, 136, 136, 142, 142, 145, 145, 191, 191, 192, 192, 194, 194, 198, 198, 204, 204, 205, 205, 298, 298, 298, 298, 310, 310, 315, 315, 341, 341, 343, 343]}, "(ζ, ζ, ζ)": {"ζ = 0": [0, 0, 0, 37, 37, 41, 43, 43, 44, 46, 46, 47, 51, 51, 51, 51, 52, 53, 53, 53, 56, 56, 59, 59, 60, 60, 62, 64, 64, 64, 71, 71, 74, 78, 78, 78, 85, 85, 88, 95, 95, 95, 97, 97, 106, 109, 109, 111, 128, 128, 132, 132, 133, 133, 133, 138, 142, 142, 142, 149, 190, 190, 191, 191, 196, 197, 197, 197, 199, 202, 202, 208, 298, 298, 304, 304, 307, 307, 307, 329, 334, 342, 342, 343], "ζ = 1/4*": [22, 23, 34, 35, 36, 39, 40, 43, 44, 46, 46, 48, 49, 50, 52, 53, 53, 54, 55, 55, 56, 57, 58, 59, 61, 63, 63, 65, 66, 66, 71, 71, 75, 75, 79, 80, 85, 85, 85, 89, 92, 93, 93, 94, 103, 104, 112, 113, 127, 128, 129, 131, 132, 133, 135, 136, 142, 142, 144, 147, 191, 191, 191, 191, 194, 195, 198, 198, 202, 203, 204, 206, 298, 298, 299, 300, 309, 309, 311, 320, 340, 341, 343, 343], "ζ = 1/2": [35, 35, 35, 35, 40, 40, 40, 40, 47, 47, 47, 47, 48, 48, 48, 48, 54, 54, 54, 54, 62, 62, 62, 62, 64, 64, 64, 64, 66, 66, 66, 66, 81, 81, 81, 81, 86, 86, 86, 86, 88, 88, 88, 88, 108, 108, 108, 108, 130, 130, 130, 130, 132, 132, 132, 132, 144, 144, 144, 144, 191, 191, 191, 191, 196, 196, 196, 196, 205, 205, 205, 205, 296, 296, 296, 296, 312, 312, 312, 312, 343, 343, 343, 343]}}, "density_of_states": {"bin_width_cm-1": 20, "percent_of_modes": [1, 6, 21, 14, 10, 5, 10, 5, 0, 10, 5, 0, 0, 0, 4, 5, 1, 4]}, "mean_frequency_cm-1": 130, "mean_frequency_by_element_cm-1": {"Rb": 73, "Sb": 120, "S": 190}, "debye_temperature_of_the_mean_frequency_K": 249, "widest_gap_cm-1": 88, "branch_groups": [{"branches": 44, "range_cm-1": [0, 97], "kinetic_energy_percent": {"Rb": 70, "Sb": 18, "S": 12}}, {"branches": 4, "range_cm-1": [103, 113], "kinetic_energy_percent": {"Rb": 68, "Sb": 17, "S": 15}}, {"branches": 12, "range_cm-1": [126, 149], "kinetic_energy_percent": {"S": 82, "Rb": 14}}, {"branches": 12, "range_cm-1": [190, 208], "kinetic_energy_percent": {"S": 89}}, {"branches": 12, "range_cm-1": [296, 343], "kinetic_energy_percent": {"S": 80, "Sb": 20}}], "zero_point_energy_meV_per_atom": 24.1, "vibrational_free_energy_meV_per_atom": {"50 K": 22, "100 K": 15, "200 K": -14, "298 K": -53, "600 K": -218, "1000 K": -497}, "vibrational_entropy_J_per_K_mol_atoms": {"50 K": 8.9, "100 K": 19.6, "200 K": 34.1, "298 K": 43.4, "600 K": 60.4, "1000 K": 73.0}, "isochoric_heat_capacity_J_per_K_mol_atoms": {"50 K": 12.3, "100 K": 18.5, "200 K": 22.6, "298 K": 23.8, "600 K": 24.6, "1000 K": 24.8}, "isochoric_specific_heat_at_298_K_J_per_g_K": 0.351, "mean_on_site_force_constant_N_per_m": {"Rb": 32, "Sb": 183, "S": 83}, "rms_displacement_along_one_axis_at_298_K_Å": {"Rb": 0.167, "Sb": 0.153, "S": 0.159}, "rms_displacement_along_one_axis_at_0_K_Å": {"Rb": 0.057, "Sb": 0.047, "S": 0.064}}, "ground_state": {"method": "r²SCAN+rVV10", "program": "dft", "energy_above_hull_meV_per_atom": 0, "magnetic_order": "none"}, "notes_on_the_results": {"notes": ["The zone's boundary is listed only where a wave doubles the cell. The softest mode there has 50% of its kinetic energy on Rb, 29% on Sb and 20% on S, and moves the atoms mostly across the wavevector."]}, "run_times": {"this_property": ["r²SCAN+rVV10 single point (28 atoms, 16 k-points): 21 s on 4 vCPUs (AMD EPYC).", "r²SCAN+rVV10 single point, 63 runs: from 11 s (28 atoms, 16 k-points) to 60 s (56 atoms, 2×2×2 k-mesh) on 16 vCPUs, summing to 28 min.", "r²SCAN DFPT permittivity and Born charges with their ground state (28 atoms, 3×3×3 k-mesh, further k-points of its own for the field's response): 28 s on 16 vCPUs (AMD EPYC).", "phonopy, phonon spectrum and thermal properties from given force constants (28 atoms): 3 s on 4 vCPUs (AMD EPYC).", "phonopy, phonon density of states from given force constants (28 atoms): 2 s on 4 vCPUs (AMD EPYC).", "phonopy, phonon dispersion from given force constants (28 atoms): 2 s on 4 vCPUs (AMD EPYC).", "Together these used 7.6 vCPU-hours."]}}